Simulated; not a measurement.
{"formula": "TlSrSeCl", "space_group": "R3m", "property": "Bader charges", "method": {"name": "r²SCAN+rVV10, with Bader's analysis of the density", "program": "our DFT code", "known_error": "In our tests on over 100 crystals, our DFT code's and VASP's mean charges of an element differed by 0.01 e in the median, and by about 0.3 e at most, in perchlorates, where our DFT code's match a calculation with all the electrons."}, "notes": ["A Bader charge is not an oxidation state: in a salt it's usually smaller, and in an alloy it also counts how the atoms share the space.", "Our own script averages the atoms' charges, and gives any maximum of the density on a bond between two like atoms of a non-metal or metalloid to those atoms.", "The values leave out spin–orbit coupling.", "The remaining notes are on the crystal's structure and ground state.", "Without spin–orbit coupling, the gap in r²SCAN+rVV10 of a halide of Tl or Pb is typically about 10% too narrow.", "With spin–orbit coupling a gap in r²SCAN+rVV10 is usually too narrow, so it needn't be nearer the real one than the gap without."], "structure": {"cell": {"a": 4.361, "c": 23.339}, "sites": [["Tl", "3a", 0, 0, 0], ["Sr", "3a", 0, 0, 0.1821], ["Se", "3a", 0, 0, 0.5895], ["Cl", "3a", 0, 0, 0.7833]], "relaxed_in": "r²SCAN+rVV10", "starting_structure": "a calculated one from the Alexandria database"}, "values": {"mean_charges_e": {"Tl": 0.53, "Sr": 1.54, "Se": -1.23, "Cl": -0.84}, "mean_basin_volumes_Å3": {"Tl": 35.8, "Sr": 19.1, "Se": 37.1, "Cl": 35.6}}, "ground_state": {"method": "r²SCAN+rVV10", "program": "our DFT code", "energy_above_hull_meV_per_atom": 47, "magnetic_order": "none"}, "run_times": {"this_property": ["Our DFT code, r²SCAN+rVV10 single point with Bader charges (4 atoms, 338 k-points): 21 s on 4 vCPUs (Intel Xeon)."]}}